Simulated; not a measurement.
{"material": "Sn(100) on MoC(10−11) (tungsten carbide structure)", "family": "metal films on conducting carbides and nitrides", "design": {"metal": "Sn(100)", "substrate": "MoC(10-11)"}, "interface": "Sn(100) on MoC(10−11) (tungsten carbide structure)", "metal_structure": "β-tin", "model": "A clean film on a clean face, at 0 K. It is strained to a common cell with at least six of its atoms to a layer, and never to a smaller one or a multiple of that, even where the two lattices match, so it usually meets the face at many different sites. The work of adhesion is the work to part them, or twice the metal's surface energy if that is less. The contact angle follows from it by the Young–Dupré equation.", "method": "r²SCAN+rVV10 with PAW at 450 eV, in the DFT code. The learned potential PET-MAD searched for the face's reconstruction and the film's placing, and DFT relaxed the lowest that it found, with the ceramic's lower half held and the film's outer layers rigid. There is no dipole correction. Each material's crystal and surface energy, and an insulator's band edges, were calculated once beforehand, and aren't among this design's timed runs.", "check_against_measurements": {"summary": "The work of adhesion was compared with published wetting, mostly read at second hand (Samsonov 1980, Xiao 1996, Nicholas 1998, Frage 2002, and others). Nearly all is of liquid drops, whose works were divided by 0.78, the median ratio of the liquids' measured tensions to the calculated surface energies. Only six pairs on these crystals were scored, too few for a verdict. Changes between Ag, Cu, Co and Ni on TiN were 0.89 J/m² off, against 1.68 for predicting none. The one change of substrate was 2.7 J/m² off, against a single doubtful angle for Co on ZrN, so the least change is supported only for a change of metal. On TiN and TiC, Ag, Cu, Co and Sn came out 0.5 to 1.2 J/m² too high. Pairs that reacted in the laboratory or were disputed were left out, though some are allowed here, such as Co on TiC. The angle was not scored, and the height is unchecked. Those six are all on the rock salt structure. Two that were found later, Cu on Mo₂C and Ag on Ti₂SnC, were missed by 0.1 and 0.2 J/m². The second was calculated to wet fully, so its value is just twice silver's surface energy. The other structures are unchecked, as are films of Sb, Bi and compounds.", "properties": {"work of adhesion": {"bar": "missed, with an error in a change of 1.30 J/m² where at most 0.45 was allowed, on 4 independent changes where 8 were needed", "least_change_taken_as_resolved": "1.5 J/m²"}}}, "caution": "Some of these results are doubtful; see the notes after them.", "work_of_adhesion_J_per_m2": 1.19, "work_to_part_J_per_m2": 2.44, "work_to_part_before_sides_relax_J_per_m2": 2.67, "work_to_part_by_PET_MAD_J_per_m2": 1.95, "given_back_as_sides_relax_J_per_m2": {"film": 0.11, "ceramic": 0.12}, "contact_angle_degrees": 0, "metal_surface_energy_J_per_m2": 0.59, "ceramic_surface_energy_mean_of_both_faces_J_per_m2": 3.87, "first_layer_above_highest_ceramic_atom_angstrom": 2.21, "first_layer_to_nearest_ceramic_atom": {"Sn–C": {"least_angstrom": 2.46, "mean_angstrom": 2.91, "film_atoms": 6, "film_atoms_near_the_least": 2, "near_means_within_angstrom": 0.35}, "Sn–Mo": {"least_angstrom": 2.78, "mean_angstrom": 2.82, "film_atoms": 6, "film_atoms_near_the_least": 6, "near_means_within_angstrom": 0.35}}, "in_the_top_angstrom_of_a_cell_of_the_bare_face": "1 Mo and 1 C", "area_angstrom2": 54.9, "film_principal_strains": [0.0256, -0.0367], "angle_as_laid_between_film_shortest_in_plane_bond_and_face_shortest_repeat_degrees": 25.3, "k_mesh": [5, 3, 1], "crystals": ["MoC is indexed in P-6m2, with a = 2.906 Å, c = 2.815 Å, as DFT relaxed it. It started from the Materials Project's entry mp-2305, which PET-MAD relaxed first."], "structure_relaxed_by_PET_MAD": {"cell_angstrom": [[-5.089, 2.712, 0.0], [-4.961, -8.136, 0.0], [0.0, 0.0, 29.959]], "elements": ["C", "C", "C", "C", "C", "Mo", "Mo", "Mo", "Mo", "Mo", "C", "C", "C", "C", "C", "Mo", "Mo", "Mo", "Mo", "Mo", "C", "C", "C", "C", "C", "Mo", "Mo", "Mo", "Mo", "Mo", "C", "C", "C", "C", "C", "Mo", "Mo", "Mo", "Mo", "Mo", "C", "C", "C", "C", "C", "Mo", "Mo", "Mo", "Mo", "Mo", "Sn", "Sn", "Sn", "Sn", "Sn", "Sn", "Sn", "Sn", "Sn", "Sn", "Sn", "Sn", "Sn", "Sn", "Sn", "Sn", "Sn", "Sn", "Sn", "Sn", "Sn", "Sn", "Sn", "Sn"], "positions_angstrom": [[-9.046, -5.038, 5.5], [-6.044, -2.326, 5.5], [-5.0, -5.038, 5.5], [-3.042, 0.386, 5.5], [-1.998, -2.326, 5.5], [-6.878, -4.204, 5.746], [-3.876, -1.492, 5.746], [-2.832, -4.204, 5.746], [-5.834, -6.916, 5.746], [-4.92, 1.22, 5.746], [-7.872, -3.03, 7.317], [-4.869, -0.317, 7.317], [-3.826, -3.03, 7.317], [-6.828, -5.742, 7.317], [-0.824, -0.317, 7.317], [-8.872, -4.971, 7.6], [-5.87, -2.259, 7.6], [-4.826, -4.971, 7.6], [-2.868, 0.453, 7.6], [-1.824, -2.259, 7.6], [-4.767, -6.505, 9.179], [-6.855, -1.081, 9.179], [-5.811, -3.793, 9.179], [-3.852, 1.631, 9.179], [-2.809, -1.081, 9.179], [-7.817, -3.009, 9.496], [-4.817, -0.295, 9.491], [-3.772, -3.01, 9.492], [-6.772, -5.719, 9.496], [-0.77, -0.293, 9.494], [-7.73, -4.53, 11.068], [-4.736, -1.826, 11.07], [-3.686, -4.537, 11.092], [-1.731, 0.892, 11.07], [-5.784, 0.89, 11.072], [-4.67, -6.472, 11.398], [-6.764, -1.049, 11.378], [-5.706, -3.756, 11.392], [-3.77, 1.665, 11.381], [-2.728, -1.048, 11.37], [-9.704, -5.296, 12.923], [-6.665, -2.576, 12.887], [-5.625, -5.295, 12.921], [-3.728, 0.14, 12.889], [-2.663, -2.578, 12.882], [-7.661, -4.531, 13.218], [-4.663, -1.779, 13.246], [-3.59, -4.532, 13.271], [-1.724, 0.92, 13.228], [-5.772, 0.918, 13.246], [-7.609, 1.96, 15.342], [-9.396, -0.44, 15.689], [-10.785, -3.047, 15.4], [-6.189, -0.737, 15.509], [-7.694, -3.281, 15.696], [-8.956, -6.189, 15.213], [-4.33, 1.985, 18.386], [-6.003, -0.694, 18.509], [-7.829, -3.393, 18.59], [-7.403, 2.339, 18.376], [-9.103, -0.306, 18.596], [-10.89, -3.016, 18.564], [-7.836, 1.843, 21.526], [-9.49, -0.869, 21.526], [-11.144, -3.581, 21.526], [-5.705, -0.191, 21.526], [-7.359, -2.903, 21.526], [-9.012, -5.615, 21.526], [-4.465, 1.843, 24.459], [-6.118, -0.869, 24.459], [-7.772, -3.581, 24.459], [-7.423, 2.521, 24.459], [-9.077, -0.191, 24.459], [-10.73, -2.903, 24.459]]}, "structure_relaxed_by_DFT": {"cell_angstrom": [[-5.089, 2.712, 0.0], [-4.961, -8.136, 0.0], [0.0, 0.0, 29.959]], "elements": ["C", "C", "C", "C", "C", "Mo", "Mo", "Mo", "Mo", "Mo", "C", "C", "C", "C", "C", "Mo", "Mo", "Mo", "Mo", "Mo", "C", "C", "C", "C", "C", "Mo", "Mo", "Mo", "Mo", "Mo", "C", "C", "C", "C", "C", "Mo", "Mo", "Mo", "Mo", "Mo", "C", "C", "C", "C", "C", "Mo", "Mo", "Mo", "Mo", "Mo", "Sn", "Sn", "Sn", "Sn", "Sn", "Sn", "Sn", "Sn", "Sn", "Sn", "Sn", "Sn", "Sn", "Sn", "Sn", "Sn", "Sn", "Sn", "Sn", "Sn", "Sn", "Sn", "Sn", "Sn"], "positions_angstrom": [[-9.046, -5.038, 5.5], [-6.044, -2.326, 5.5], [-5.0, -5.038, 5.5], [-3.042, 0.386, 5.5], [-1.998, -2.326, 5.5], [-6.878, -4.204, 5.746], [-3.876, -1.492, 5.746], [-2.832, -4.204, 5.746], [-5.834, -6.916, 5.746], [-4.92, 1.22, 5.746], [-7.872, -3.03, 7.317], [-4.869, -0.317, 7.317], [-3.826, -3.03, 7.317], [-6.828, -5.742, 7.317], [-0.824, -0.317, 7.317], [-8.872, -4.971, 7.6], [-5.87, -2.259, 7.6], [-4.826, -4.971, 7.6], [-2.868, 0.453, 7.6], [-1.824, -2.259, 7.6], [-4.767, -6.505, 9.179], [-6.855, -1.081, 9.179], [-5.811, -3.793, 9.179], [-3.852, 1.631, 9.179], [-2.809, -1.081, 9.179], [-7.822, -3.013, 9.49], [-4.823, -0.297, 9.479], [-3.778, -3.013, 9.485], [-6.777, -5.721, 9.488], [-0.776, -0.294, 9.484], [-7.756, -4.54, 11.057], [-4.755, -1.837, 11.046], [-3.708, -4.548, 11.074], [-1.759, 0.885, 11.056], [-5.814, 0.882, 11.041], [-4.703, -6.481, 11.397], [-6.792, -1.063, 11.354], [-5.732, -3.769, 11.382], [-3.804, 1.653, 11.371], [-2.758, -1.059, 11.352], [-9.742, -5.308, 12.914], [-6.685, -2.582, 12.87], [-5.658, -5.297, 12.91], [-3.77, 0.133, 12.85], [-2.696, -2.592, 12.845], [-7.692, -4.533, 13.185], [-4.695, -1.781, 13.195], [-3.599, -4.52, 13.239], [-1.756, 0.908, 13.202], [-5.808, 0.902, 13.193], [-7.559, 1.99, 15.383], [-9.39, -0.384, 15.68], [-10.79, -3.002, 15.338], [-6.243, -0.747, 15.468], [-7.695, -3.321, 15.69], [-9.024, -6.168, 15.149], [-4.369, 1.921, 18.299], [-6.069, -0.75, 18.433], [-7.877, -3.476, 18.536], [-7.415, 2.394, 18.378], [-9.13, -0.296, 18.517], [-10.892, -3.001, 18.478], [-7.843, 1.838, 21.425], [-9.497, -0.874, 21.425], [-11.15, -3.587, 21.425], [-5.712, -0.196, 21.425], [-7.366, -2.909, 21.425], [-9.019, -5.621, 21.425], [-4.472, 1.838, 24.358], [-6.125, -0.874, 24.358], [-7.779, -3.587, 24.358], [-7.43, 2.516, 24.358], [-9.084, -0.196, 24.358], [-10.737, -2.908, 24.358]]}, "work_of_adhesion_is_capped": "The calculated work to part is larger than the metal's own work of cohesion, so the work of adhesion is the latter. The work to part is the interface's, and a margin of under about 0.1 J/m² doesn't settle which would break first.", "notes_on_the_results": {"warnings": ["The first layer's atoms have moved sideways against one another by 0.6 Å in rms, so that layer has turned or rearranged under the rest of the film, and the results are for that structure. In PET-MAD this placing takes 1.95 J/m² to part, against a median of 1.95 for all 16."]}, "run_times": ["search of a film's placings with PET-MAD (74 atoms): 49 s on 16 vCPUs (AMD EPYC).", "r²SCAN+rVV10 relaxation of a slab, 5 runs (24 to 74 atoms): 57 to 260 s each on 16 vCPUs (AMD EPYC, Intel Xeon)."]}